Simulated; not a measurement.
{"formula": "CaAu4Zn2Ga", "space_group": "R-3m", "property": "optical response and colour of a metal", "method": {"name": "r²SCAN", "program": "dft", "known_error": "In our tests on 21 metals, its reflectance near 633 nm missed the measured one by 4 percentage points in the median, but by 19 to 28 in copper, TiN and AuAl₂, and in an earlier test by 38 in VN."}, "notes": ["The spectrum is that of independent particles, without local fields or spin–orbit coupling. The free electrons' damping isn't calculated, but taken as 0.1 eV. The transitions between bands are smeared by 0.1 eV, and their lifetimes, which would smooth peaks and dips, are left out.", "A reflectance is a flat surface's at normal incidence, and the colour is that of its mirror reflection in daylight. They and ε are means over polarisations. The film is free-standing and has that mean ε, and the sunlight is AM1.5G. The sphere is far smaller than the wavelength, and a value for a range is a mean over photon energy. The dip is the lowest clear local minimum from 390 to 750 nm, and its place is only rough.", "r²SCAN puts the filled d bands of Au too high, so any transitions from them begin too low, in a true metal by some tenths of an eV.", "The lowest plasmon is taken as the first energy at which ε₁ rises through zero with an ε₂ under 2, or under 5 if that zero is sharp. The strongest peak of energy loss can lie far higher. Over 8 eV ε₁ often grazes zero, so the plasmon can be many eV wide, and another zero could have counted. Its energy hasn't been tested against measurement."], "values": {"unscreened_plasma_energy_of_free_electrons_eV": 6.43, "least_unscreened_plasma_energy_over_polarisations_eV": 5.17, "polarisation_of_plasmon_and_onset": "across c", "lowest_plasmon_eV": 11.3, "interband_onset_eV": null, "reflectance_percent": {"450 nm": 76, "550 nm": 66, "633 nm": 69, "650 nm": 69}, "permittivity_at_633_nm": {"ε1": -12, "ε2": 18}, "dip_in_reflectance": {"wavelength_nm": 520, "reflectance_percent": 66}, "interband_ε2": {"0.5 eV": 59, "0.75 eV": 64, "1 eV": 47, "1.25 eV": 29, "1.5 eV": 20, "2 eV": 17, "3 eV": 6.1, "5 eV": 4.4}, "plasmonic_quality_−ε1/ε2_at_633_nm": 0.67, "colour_CIELAB": {"L*": 85, "a*": 4, "b*": -6, "C*": 7}, "sunlight_absorbed_by_an_opaque_piece_percent": 25, "daylight_through_a_10_nm_film_percent": 22, "width_of_hyperbolic_range_eV": 0.0, "absorption_of_a_small_sphere_in_water_um2_per_um3": {"400 to 700 nm": 13, "700 to 1350 nm": 3.1}, "mean_interband_ε2_from_800_to_2500_nm": 43}, "structure": {"cell": {"a": 4.418, "c": 26.515}, "sites": [["Ca", "3a", 0, 0, 0], ["Au", "6c", 0, 0, 0.1309], ["Au", "6c", 0, 0, 0.4001], ["Zn", "6c", 0, 0, 0.2505], ["Ga", "3b", 0, 0, 0.5]], "relaxed_in": "r²SCAN", "starting_structure": "a calculated one from the Alexandria database"}, "ground_state": {"method": "r²SCAN", "program": "dft", "energy_above_hull_meV_per_atom": 101, "magnetic_order": "none"}, "notes_on_the_results": {"notes": ["The free electrons' plasma energy is 6.43 eV (7.0 across c and 5.2 along c). The plasmon is given for light polarised across c, where the crystal conducts best. That polarisation's ε₁ first rises through zero at 9.06 eV, but with an ε₂ of 2.7 that is too damped to count as a plasmon. With such a loss a zero counts only if its width is under a fifth of its energy, and this one's width is more than that energy. The lowest zero that is sharp, or has little loss, is the plasmon at 11.30 eV.", "Up to 8 eV, the mean ε₂ of the transitions between bands has a local peak of 4.5 at 5.4 eV. For light polarised across c, the ε₂ of the transitions between bands is already over 1 at 0.3 eV, the lowest energy that is looked at, so no onset is given. A clear window, in which it stays under 1 just above the plasmon, is looked for only where the plasmon lies under 5 eV.", "At 633 nm, depending on the polarisation, it reflects 71% across c and 63% along c, a contrast of 8 points.", "Between 0.5 and 5 eV, a small sphere of it in water absorbs with its most prominent peak at 4.16 eV, where its cross-section for each volume is 117 μm² per μm³ and ε is −2.8 + 3.2i for the polarisation that absorbs most. The sphere's plasmon needs ε₁ near −3.5 and a small ε₂.", "From 7.45 eV to 8 eV, the highest that is looked at, ε₁ is negative for one polarisation and positive for another. But to count as hyperbolic it has to be larger in size than ε₂ in both, and no such range is 0.05 eV wide. Within that stretch it comes nearest at 7.54 eV, where ε is −0.31 + 3.0i across c and 0.25 + 2.4i along c."]}, "run_times": {"this_property": ["r²SCAN single point with independent-particle optics (8 atoms, 400 k-points, 112 bands, k·p interpolation between the k-points): 52 s on 4 vCPUs (AMD EPYC)."]}}